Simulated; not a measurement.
{"formula": "KCe2AgSe4", "space_group": "Cmcm", "property": "electric field gradients and quadrupole couplings", "method": {"name": "r²SCAN+rVV10", "program": "dft", "known_error": "In our tests on 74 crystals, none a known magnet or with a U, 83 quadrupole couplings lay typically 10% from the measured ones, but small ones can be far off, and in four salts with nearly degenerate d orbitals Fe's Mössbauer splittings were mostly 1.6 to 3 times too large."}, "notes": ["The gradients are for atoms at rest. Vzz is the tensor's principal value of largest size. A coupling is the size of eQVzz/h, for the isotope's tabulated quadrupole moment Q (Stone, IAEA, INDC(NDS)-0833, 2021). A site's number counts its element's sites in the structure's order.", "Spin–orbit coupling is left out, which can move the gradients at and beside Ce. In our tests it moved some heavy elements' by next to nothing, and Bi's in Bi₂Se₃ by over half.", "The gradients are those of the magnetic state, whose order, uneven filling of the orbitals or slight distortion can give a site a gradient or an asymmetry that the structure's symmetry forbids. Where it makes a site's atoms differ, the largest is given. An NQR line leaves out the hyperfine field of that order, which would split it.", "The remaining notes are on the crystal's structure and ground state.", "r²SCAN leaves the 4f electron of trivalent Ce at the Fermi level, which can make an insulator a metal. A partly filled 4f shell has several states in r²SCAN, and a calculation can end in one that is up to 0.1 eV per atom above the lowest.", "Beside the open 4f shell of trivalent Ce, Eu or Yb, the gap in r²SCAN+rVV10 usually opens at the 4f levels, and was 4 to 8 times too narrow in our tests on five oxides.", "r²SCAN+rVV10 can choose the wrong magnetic order, or give one to a crystal that really has none."], "caution": "Some of these results are doubtful; see the notes after them.", "values": {"sites": {"K": {"Vzz_1e21_V_per_m2": 0.56, "asymmetry": 0.89, "Vzz_axis": "along c", "isotope": "39K", "quadrupole_coupling_size_MHz": 0.82, "highest_NQR_line_MHz": 0.461}, "Ag": {"Vzz_1e21_V_per_m2": 3.31, "asymmetry": 0.91}, "Ce": {"Vzz_1e21_V_per_m2": null}, "Se1": {"Vzz_1e21_V_per_m2": 2.65, "asymmetry": 0.87}, "Se2": {"Vzz_1e21_V_per_m2": 10.3, "asymmetry": 0.99}, "Se3": {"Vzz_1e21_V_per_m2": 9.19, "asymmetry": 0.1}}}, "structure": {"cell": {"a": 4.323, "b": 14.289, "c": 14.896}, "sites": [["K", "4c", 0, 0.1175, 0.25], ["Ag", "4c", 0, 0.8438, 0.25], ["Ce", "8f", 0, 0.3674, 0.0657], ["Se", "4a", 0, 0, 0], ["Se", "4c", 0, 0.4479, 0.25], ["Se", "8f", 0, 0.2677, 0.6092]], "relaxed_in": "r²SCAN+rVV10", "starting_structure": "a calculated one from the Alexandria database"}, "ground_state": {"method": "r²SCAN+rVV10", "program": "dft", "energy_above_hull_meV_per_atom": 0, "magnetic_order": "antiferromagnetic"}, "notes_on_the_results": {"notes": ["In 10²¹ V/m², Vzz comes out as +1.89 (asymmetry 0.25) at Ce. That isn't given as a value, since the f shell may be partly filled, and this calculation can't be relied on for which of its orbitals are filled.", "Where the asymmetry is near 1, Vzz's sign and axis say little."]}, "run_times": {"this_property": ["r²SCAN+rVV10 single point with electric field gradients (16 atoms, 96 k-points, spin-polarised): 15 min on 16 vCPUs (Intel Xeon)."]}}